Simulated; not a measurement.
{"formula": "C12H10N10Zn", "space_group": "P-1", "property": "Bader charges", "method": {"name": "r²SCAN+rVV10, with Bader's analysis of the density", "program": "our DFT code", "known_error": "In our tests on over 100 crystals, our DFT code's and VASP's mean charges of an element differed by 0.01 e in the median, and by about 0.3 e at most, in perchlorates, where our DFT code's match a calculation with all the electrons."}, "notes": ["Sites are numbered by element in the order of the structure's list, and are given only where an element's atoms differ by 0.05 e or more.", "A Bader charge is not an oxidation state: in a salt it's usually smaller, and in an alloy it also counts how the atoms share the space.", "Our own script averages the atoms' charges, and gives any maximum of the density on a bond between two like atoms of a non-metal or metalloid to those atoms.", "The remaining notes are on the crystal's structure and ground state.", "r²SCAN makes azides too stable beside N₂. So an azide can seem stable though the real one would release energy by giving off N₂.", "In a crystal of molecules, the gap in r²SCAN+rVV10 was typically 35 to 45% narrower than by G₀W₀ in our tests."], "structure": {"cell": {"a": 7.106, "b": 8.894, "c": 11.284, "alpha": 92.88, "beta": 104.25, "gamma": 100.29}, "sites": [["Zn", "2i", 0.2029, 0.3529, 0.2093], ["C", "2i", 0.1715, 0.24, 0.5243], ["C", "2i", 0.1803, 0.3262, 0.6321], ["C", "2i", 0.2366, 0.29, 0.9572], ["C", "2i", 0.2414, 0.1037, 0.5272], ["C", "2i", 0.25, 0.5345, 0.9931], ["C", "2i", 0.263, 0.275, 0.7441], ["C", "2i", 0.2683, 0.5111, 0.8766], ["C", "2i", 0.3244, 0.0558, 0.6403], ["C", "2i", 0.3259, 0.7908, 0.5592], ["C", "2i", 0.3382, 0.1412, 0.7497], ["C", "2i", 0.4362, 0.6845, 0.5995], ["C", "2i", 0.4525, 0.1149, 0.2666], ["N", "2i", 0.04, 0.7984, 0.7994], ["N", "2i", 0.1479, 0.86, 0.8944], ["N", "2i", 0.1957, 0.7854, 0.2516], ["N", "2i", 0.2139, 0.6641, 0.2783], ["N", "2i", 0.2337, 0.5418, 0.3134], ["N", "2i", 0.2297, 0.3953, 0.0421], ["N", "2i", 0.261, 0.3557, 0.8552], ["N", "2i", 0.2582, 0.9227, 0.9838], ["N", "2i", 0.3973, 0.9174, 0.6449], ["N", "2i", 0.426, 0.2553, 0.2922], ["H", "2i", 0.1054, 0.2774, 0.4365], ["H", "2i", 0.1172, 0.4287, 0.6295], ["H", "2i", 0.2225, 0.1681, 0.9655], ["H", "2i", 0.2054, 0.7892, 0.4799], ["H", "2i", 0.2323, 0.0368, 0.4422], ["H", "2i", 0.251, 0.6405, 0.0443], ["H", "2i", 0.2877, 0.5894, 0.8088], ["H", "2i", 0.3654, 0.0343, 0.1897], ["H", "2i", 0.4042, 0.1032, 0.8375], ["H", "2i", 0.428, 0.5711, 0.558]], "relaxed_in": "r²SCAN+rVV10", "starting_structure": "a measured one from the Crystallography Open Database"}, "values": {"mean_charges_e": {"Zn": 1.27, "C": 0.37, "N": -0.7, "H": 0.13}, "charges_of_unlike_sites_e": {"C1": -0.01, "C2": -0.01, "C3": 1.06, "C4": 0.0, "C5": 0.43, "C6": 0.35, "C7": 0.36, "C8": 0.36, "C9": 0.35, "C10": 0.03, "C11": 0.44, "C12": 1.05, "N1": -0.39, "N2": -0.23, "N3": -0.1, "N4": -0.24, "N5": -0.42, "N6": -1.34, "N7": -1.37, "N8": -0.14, "N9": -1.37, "N10": -1.35, "H1": 0.09, "H2": 0.08, "H3": 0.18, "H4": 0.14, "H5": 0.09, "H6": 0.13, "H7": 0.14, "H8": 0.2, "H9": 0.11, "H10": 0.12}, "mean_basin_volumes_Å3": {"Zn": 11.5, "C": 10.2, "N": 14.4, "H": 5.7}}, "ground_state": {"method": "r²SCAN+rVV10", "program": "our DFT code", "energy_above_hull_meV_per_atom": 275, "magnetic_order": "none"}, "notes_on_the_results": {"notes": ["The remaining notes are on the crystal's structure and ground state.", "Its volume ends 6% smaller than in the measured structure from which it began. The calculation leaves out thermal and zero-point expansion."]}, "run_times": {"this_property": ["Our DFT code, r²SCAN+rVV10 single point with Bader charges (66 atoms, 72 k-points): 37 s on 16 vCPUs (AMD EPYC)."]}}